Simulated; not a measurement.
{"formula": "Mn2FeTi3(PO4)6", "space_group": "R3", "property": "electric field gradients and quadrupole couplings", "method": {"name": "r²SCAN+U (U = 1.7 eV on Mn, 2.5 eV on Fe and 1.4 eV on Ti)", "program": "dft", "known_error": "In our tests on 74 crystals, none a known magnet or with a U, 83 quadrupole couplings lay typically 10% from the measured ones, but small ones can be far off, and in four salts with nearly degenerate d orbitals Fe's Mössbauer splittings were mostly 1.6 to 3 times too large."}, "notes": ["The gradients are for atoms at rest. Vzz is the tensor's principal value of largest size. A coupling is the size of eQVzz/h, for the isotope's tabulated quadrupole moment Q (Stone, IAEA, INDC(NDS)-0833, 2021). A site's number counts its element's sites in the structure's order.", "The gradients are those of the magnetic state, whose order, uneven filling of the orbitals or slight distortion can give a site a gradient or an asymmetry that the structure's symmetry forbids. Where it makes a site's atoms differ, the largest is given. An NQR line leaves out the hyperfine field of that order, which would split it.", "The remaining notes are on the crystal's structure and ground state.", "In our tests on oxides, the gap in r²SCAN with a U missed measured ones by 0.5 eV on average, and was about as often too wide as too narrow.", "r²SCAN+U can choose the wrong magnetic order, or give one to a crystal that really has none."], "caution": "The crystal's structure or ground state is in some doubt; see the notes after the results.", "structure": {"cell": {"a": 8.612, "c": 20.881}, "sites": [["Mn", "3a", 0, 0, 0.0012], ["Mn", "3a", 0, 0, 0.4967], ["Fe", "3a", 0, 0, 0.1398], ["Ti", "3a", 0, 0, 0.3481], ["Ti", "3a", 0, 0, 0.6421], ["Ti", "3a", 0, 0, 0.8529], ["P", "9b", 0.0372, 0.3693, 0.9105], ["P", "9b", 0.0455, 0.6734, 0.4127], ["O", "9b", 0.0008, 0.1885, 0.3033], ["O", "9b", -0.0068, 0.807, 0.8069], ["O", "9b", 0.0079, 0.2136, 0.1824], ["O", "9b", 0.0245, 0.1842, 0.9185], ["O", "9b", 0.0216, 0.8393, 0.4177], ["O", "9b", 0.1647, 0.6961, 0.3548], ["O", "9b", 0.1631, 0.6974, 0.7365], ["O", "9b", 0.1596, 0.4914, 0.245]], "relaxed_in": "r²SCAN+U (U = 1.7 eV on Mn, 2.5 eV on Fe and 1.4 eV on Ti)", "starting_structure": "a calculated one from the Materials Project"}, "values": {"sites": {"Mn1": {"Vzz_1e21_V_per_m2": -2.69, "asymmetry": 0.0, "Vzz_axis": "along c", "isotope": "55Mn", "quadrupole_coupling_size_MHz": 21.5, "highest_NQR_line_MHz": 6.44}, "Mn2": {"Vzz_1e21_V_per_m2": -4.09, "asymmetry": 0.0, "Vzz_axis": "along c", "isotope": "55Mn", "quadrupole_coupling_size_MHz": 32.7, "highest_NQR_line_MHz": 9.8}, "Fe": {"Vzz_1e21_V_per_m2": -18.1, "asymmetry": 0.0}, "Ti1": {"Vzz_1e21_V_per_m2": -0.136, "asymmetry": 0.0, "isotope": "49Ti", "quadrupole_coupling_size_MHz": 0.81, "highest_NQR_line_MHz": 0.174}, "Ti2": {"Vzz_1e21_V_per_m2": 0.56, "asymmetry": 0.0, "isotope": "49Ti", "quadrupole_coupling_size_MHz": 3.35, "highest_NQR_line_MHz": 0.717}, "Ti3": {"Vzz_1e21_V_per_m2": 0.38, "asymmetry": 0.0, "isotope": "49Ti", "quadrupole_coupling_size_MHz": 2.28, "highest_NQR_line_MHz": 0.488}, "P1": {"Vzz_1e21_V_per_m2": -3.32, "asymmetry": 0.27}, "P2": {"Vzz_1e21_V_per_m2": -2.39, "asymmetry": 0.74}, "O1": {"Vzz_1e21_V_per_m2": 9.89, "asymmetry": 0.05, "isotope": "17O", "quadrupole_coupling_size_MHz": 6.12, "highest_NQR_line_MHz": 1.83}, "O2": {"Vzz_1e21_V_per_m2": 9.91, "asymmetry": 0.11, "isotope": "17O", "quadrupole_coupling_size_MHz": 6.13, "highest_NQR_line_MHz": 1.84}, "O3": {"Vzz_1e21_V_per_m2": 8.91, "asymmetry": 0.14, "isotope": "17O", "quadrupole_coupling_size_MHz": 5.52, "highest_NQR_line_MHz": 1.65}, "O4": {"Vzz_1e21_V_per_m2": 9.31, "asymmetry": 0.6, "isotope": "17O", "quadrupole_coupling_size_MHz": 5.76, "highest_NQR_line_MHz": 1.63}, "O5": {"Vzz_1e21_V_per_m2": 9.29, "asymmetry": 0.7, "isotope": "17O", "quadrupole_coupling_size_MHz": 5.75, "highest_NQR_line_MHz": 1.6}, "O6": {"Vzz_1e21_V_per_m2": 9.46, "asymmetry": 0.08, "isotope": "17O", "quadrupole_coupling_size_MHz": 5.86, "highest_NQR_line_MHz": 1.76}, "O7": {"Vzz_1e21_V_per_m2": 9.54, "asymmetry": 0.39, "isotope": "17O", "quadrupole_coupling_size_MHz": 5.91, "highest_NQR_line_MHz": 1.72}, "O8": {"Vzz_1e21_V_per_m2": 9.53, "asymmetry": 0.52, "isotope": "17O", "quadrupole_coupling_size_MHz": 5.9, "highest_NQR_line_MHz": 1.69}}}, "ground_state": {"method": "r²SCAN+U", "program": "dft", "energy_above_hull_meV_per_atom": 13, "magnetic_order": "ferromagnetic", "kind_of_order_is_decided_in_this_method": false}, "notes_on_the_results": {"notes": ["By Löwdin's projections, Mn1's d orbitals hold 5.18 electrons, and dxy + dx²−y² − (dxz + dyz)/2 − dz² is −0.02, with z along the axis of Vzz; Mn2's d orbitals hold 5.16 electrons, and dxy + dx²−y² − (dxz + dyz)/2 − dz² is −0.02, with z along the axis of Vzz. These counts move charge from anions to cations, so they compare only between sites with like neighbours, and to about 0.03 electron. A positive imbalance makes Vzz more positive, but uneven p orbitals, which aren't counted, often outweigh it.", "The remaining notes are on the crystal's structure and ground state.", "The magnetic order is undecided, since the lowest states are too close to rank with confidence.", "The electrons with a U may settle in several states, and this is the lowest that a search found in this cell."]}, "run_times": {"this_property": ["r²SCAN+U single point with electric field gradients (36 atoms, 98 k-points, spin-polarised): 85 s on 16 vCPUs (AMD EPYC).", "r²SCAN+U single point (36 atoms, 98 k-points, spin-polarised): 1.8 min on 16 vCPUs (AMD EPYC).", "Together these used 51 vCPU-minutes."]}}